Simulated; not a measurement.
{"material": "Fm-3m NbN(100) on Cmcm NiB(010)", "family": "joints between two conductors", "design": {"substrate": "NiB", "film": "NbN", "fit": 1}, "method": "One abrupt interface between two stoichiometric slabs in vacuum, at 0 K, with the film strained to the substrate. Each crystal was relaxed beforehand in r²SCAN+rVV10 in VASP. The learned potential PET-MAD ranked its faces and endings, and with D3 chose the arrangement, and but for a ferromagnet set the film's thinning and inner displacements and each slab's far face, which DFT holds as they are. r²SCAN+rVV10 in our DFT code (PAW, 480 eV, dipole correction) relaxed up to 6 Å on each side of the interface, and the same atoms of each slab alone, for up to three pairs of endings. The values are those of the pair with the highest work of separation less what its two cuts cost in the potential.", "check_against_measurements": {"summary": "The works were compared with published values for 30 pairs. The 6 pairs of solid elements, whose values rest on estimated surface energies, were 0.27 J/m² off (root mean square), but the 24 of a metal on a carbide, nitride or boride, mostly measured as liquid drops and then raised by 28% (the median by which the solid metals' calculated surface energies exceed their liquids' measured surface tensions), were 1.3 J/m² too high on average, and their differences hardly beat predicting none (1.15 against 1.26 J/m²). The work functions of 41 faces, nearly all of elements, were 0.31 eV off, and 0.11 eV too low on average. Works between other compounds, and the distance, are unchecked. About a fifth of the library was added after this comparison: most of its magnets, ordered alloys and semimetals, every crystal of over 24 atoms, and those with Pr, Nd or a noble gas.", "properties": {"work of separation": {"bar": "missed, with an error in a change of 1.18 J/m², against a bar of 0.45 and 1.44 for predicting no change", "least_change_taken_as_resolved": "1.45 J/m²"}, "contact potential": {"bar": "missed, with an error in a change of 0.41 eV, against a bar of 0.30 and 0.82 for predicting no change", "least_change_taken_as_resolved": "0.45 eV"}}}, "warnings": ["Nothing tests whether the two crystals would react, or whether this interface could be grown. Other faces, endings or oxygen contents can give very different values."], "substrate": {"formula": "NiB", "space_group": "Cmcm", "lattice_lengths_A": [2.908, 7.304, 2.959], "face": "(010)", "cells_in_the_ending": 1, "outer_planes_before_relaxing": "Ni, B at 0.6 Å, B at 1.6 Å, Ni at 2.1 Å", "bare_work_function_eV": 5.16}, "film": {"formula": "NbN", "space_group": "Fm-3m", "lattice_lengths_A": [4.404, 4.404, 4.404], "face": "(100)", "cells_in_the_ending": 1, "outer_planes_before_relaxing": "NbN, NbN at 2.2 Å", "bare_work_function_eV": 3.22}, "fit": "8 cells of NbN(100) on 9 of NiB(010), with [010] along [100], in 77.4 Å² and 204 atoms; the film is strained by +0.8% and −1.0% in the plane and +0.3% along its normal", "values": {"work_of_separation_J_per_m2": 2.08, "shortest_distance_across_A": 2.03, "contact_potential_eV": -1.94}, "standard_errors": {}, "definitions": {"work_of_separation_J_per_m2": "The energy to part the interface into two relaxed slabs, with the film still strained.", "shortest_distance_across_A": "The shortest distance between an atom of the substrate and one of the film.", "contact_potential_eV": "The film's work function less the substrate's, on the bare faces that join."}, "search": ["the learned potential PET-MAD, with D3's dispersion, relaxed 32 placings, and has a work of separation of 2.06 J/m² for this one", "NiB ends, before relaxing and in one cell of its face, in Ni, B at 0.6 Å, B at 1.6 Å, Ni at 2.1 Å", "NbN ends, before relaxing and in one cell of its face, in NbN, NbN at 2.2 Å"], "other_endings": [], "bonding": "shortest distance across 2.03 Å (N–Ni, the film's atom first); contacts within 1.17 times their covalent radii and 0.7 Å of both atoms' shortest: N–Ni 1.3 per nm² at 2.03 Å, Nb–B 5.2 per nm² at 2.48–2.70 Å, Nb–Ni 15.5 per nm² at 2.61–2.68 Å", "structure": {"cell_A": [[8.724, 0.0, 0.0], [0.0, 8.877, 0.0], [0.0, 0.0, 35.84]], "symbols": "Ni B B Ni Ni B B Ni Ni B B Ni Ni B B Ni Ni B B Ni Ni B B Ni Ni B B Ni Ni B B Ni Ni B B Ni Ni B B Ni Ni B B Ni Ni B B Ni Ni B B Ni Ni B B Ni Ni B B Ni Ni B B Ni Ni B B Ni Ni B B Ni Ni B B Ni Ni B B Ni Ni B B Ni Ni B B Ni Ni B B Ni Ni B B Ni Ni B B Ni Ni B B Ni Ni B B Ni Nb N Nb N Nb N Nb N Nb N Nb N Nb N Nb N Nb N Nb N Nb N Nb N Nb N Nb N Nb N Nb N Nb N Nb N Nb N Nb N Nb N Nb N Nb N Nb N Nb N Nb N Nb N Nb N Nb N Nb N Nb N Nb N Nb N Nb N Nb N Nb N Nb N Nb N Nb N Nb N Nb N Nb N Nb N Nb N Nb N Nb N Nb N Nb N", "substrate_atoms": 108, "positions_from_the_learned_potential_A": [[2.91, 0.74, 6.53], [1.45, 2.22, 6.94], [1.45, 0.74, 7.97], [8.72, 2.22, 8.58], [1.45, 0.74, 10.07], [0.0, 2.22, 10.63], [0.0, 0.74, 11.64], [1.45, 2.23, 12.19], [2.9, 0.74, 13.64], [1.46, 2.22, 14.29], [1.52, 0.74, 15.36], [0.01, 2.19, 15.77], [2.91, 3.7, 6.53], [1.45, 5.18, 6.94], [1.45, 3.7, 7.97], [8.72, 5.18, 8.58], [1.45, 3.7, 10.07], [0.0, 5.18, 10.63], [0.0, 3.7, 11.63], [1.45, 5.17, 12.2], [2.91, 3.71, 13.7], [1.39, 5.18, 14.31], [1.43, 3.7, 15.3], [8.72, 5.17, 15.99], [2.91, 6.66, 6.53], [1.45, 8.14, 6.94], [1.45, 6.66, 7.97], [8.72, 8.14, 8.58], [1.45, 6.66, 10.07], [0.0, 8.14, 10.63], [0.0, 6.66, 11.63], [1.45, 8.14, 12.19], [2.91, 6.64, 13.68], [1.45, 8.14, 14.27], [1.41, 6.66, 15.29], [8.72, 8.17, 15.76], [5.82, 0.74, 6.53], [4.36, 2.22, 6.94], [4.36, 0.74, 7.97], [2.91, 2.22, 8.58], [4.36, 0.74, 10.07], [2.91, 2.22, 10.63], [2.9, 0.74, 11.61], [4.36, 2.23, 12.17], [5.83, 0.74, 13.64], [4.36, 2.24, 14.19], [4.36, 0.72, 15.21], [2.99, 2.18, 15.69], [5.82, 3.7, 6.53], [4.36, 5.18, 6.94], [4.36, 3.7, 7.97], [2.91, 5.18, 8.58], [4.36, 3.7, 10.07], [2.91, 5.18, 10.63], [2.9, 3.7, 11.63], [4.36, 5.17, 12.2], [5.82, 3.71, 13.7], [4.36, 5.17, 14.31], [4.37, 3.7, 15.38], [2.83, 5.2, 15.75], [5.82, 6.66, 6.53], [4.36, 8.14, 6.94], [4.36, 6.66, 7.97], [2.91, 8.14, 8.58], [4.36, 6.66, 10.07], [2.91, 8.14, 10.63], [2.9, 6.65, 11.63], [4.36, 8.13, 12.17], [5.82, 6.64, 13.68], [4.36, 8.11, 14.19], [4.37, 6.65, 15.38], [2.96, 8.14, 15.67], [0.0, 0.74, 6.53], [7.27, 2.22, 6.94], [7.27, 0.74, 7.97], [5.81, 2.22, 8.58], [7.27, 0.74, 10.07], [5.82, 2.22, 10.63], [5.82, 0.74, 11.61], [7.28, 2.23, 12.2], [0.0, 0.75, 13.71], [7.27, 2.22, 14.29], [7.21, 0.74, 15.36], [5.74, 2.18, 15.69], [0.0, 3.7, 6.53], [7.27, 5.18, 6.94], [7.27, 3.7, 7.97], [5.81, 5.18, 8.58], [7.27, 3.7, 10.07], [5.82, 5.18, 10.63], [5.82, 3.7, 11.63], [7.28, 5.17, 12.2], [0.0, 3.7, 13.71], [7.34, 5.18, 14.31], [7.3, 3.7, 15.31], [5.9, 5.2, 15.75], [0.0, 6.66, 6.53], [7.27, 8.14, 6.94], [7.27, 6.66, 7.97], [5.81, 8.14, 8.58], [7.27, 6.66, 10.07], [5.82, 8.14, 10.63], [5.82, 6.65, 11.63], [7.28, 8.14, 12.19], [8.72, 6.66, 13.69], [7.27, 8.14, 14.27], [7.32, 6.66, 15.29], [5.77, 8.14, 15.67], [2.15, 7.33, 29.03], [2.16, 0.67, 29.31], [2.15, 0.68, 27.11], [2.15, 7.33, 26.92], [2.15, 7.33, 24.75], [2.15, 0.67, 24.75], [2.25, 0.53, 22.54], [2.25, 7.17, 22.63], [2.19, 7.48, 20.44], [2.18, 0.78, 20.3], [2.15, 0.67, 17.78], [2.2, 7.37, 18.32], [6.52, 7.33, 29.03], [6.52, 0.67, 29.31], [6.51, 0.68, 27.11], [6.51, 7.33, 26.92], [6.51, 7.33, 24.75], [6.51, 0.67, 24.75], [6.6, 0.53, 22.53], [6.6, 7.17, 22.63], [6.51, 7.48, 20.43], [6.53, 0.78, 20.29], [6.59, 0.67, 17.78], [6.52, 7.37, 18.32], [8.7, 5.11, 29.03], [8.7, 7.33, 29.31], [8.69, 7.33, 27.11], [8.69, 5.11, 26.92], [8.69, 5.11, 24.75], [8.69, 7.33, 24.75], [0.06, 7.49, 22.54], [0.08, 5.29, 22.56], [8.71, 4.99, 20.37], [8.71, 7.21, 20.33], [0.01, 7.36, 18.21], [0.01, 5.16, 18.09], [2.15, 2.89, 29.03], [2.16, 5.11, 29.31], [2.15, 5.12, 27.11], [2.15, 2.9, 26.92], [2.15, 2.89, 24.75], [2.15, 5.11, 24.75], [2.26, 4.96, 22.56], [2.25, 2.73, 22.61], [2.18, 3.01, 20.42], [2.17, 5.25, 20.36], [2.15, 5.04, 18.23], [2.19, 2.87, 18.29], [4.34, 5.11, 29.03], [4.34, 7.33, 29.31], [4.33, 7.33, 27.11], [4.33, 5.11, 26.92], [4.33, 5.11, 24.75], [4.33, 7.33, 24.75], [4.43, 7.51, 22.53], [4.44, 5.3, 22.64], [4.35, 5.02, 20.46], [4.35, 7.27, 20.3], [4.36, 7.26, 17.8], [4.36, 5.1, 18.37], [6.52, 2.89, 29.03], [6.52, 5.11, 29.31], [6.51, 5.12, 27.11], [6.51, 2.9, 26.92], [6.51, 2.89, 24.75], [6.51, 5.11, 24.75], [6.61, 4.96, 22.55], [6.61, 2.73, 22.62], [6.52, 3.0, 20.41], [6.52, 5.26, 20.36], [6.59, 5.04, 18.24], [6.54, 2.87, 18.28], [8.7, 0.67, 29.03], [8.7, 2.89, 29.31], [8.69, 2.9, 27.11], [8.69, 0.68, 26.92], [8.69, 0.67, 24.75], [8.69, 2.89, 24.75], [0.07, 3.06, 22.56], [0.06, 0.86, 22.65], [8.72, 0.56, 20.45], [8.71, 2.75, 20.37], [0.01, 3.0, 18.24], [0.01, 0.67, 18.37], [4.34, 0.67, 29.03], [4.34, 2.89, 29.31], [4.33, 2.9, 27.11], [4.33, 0.68, 26.92], [4.33, 0.67, 24.75], [4.33, 2.89, 24.75], [4.42, 3.06, 22.53], [4.42, 0.86, 22.61], [4.36, 0.6, 20.39], [4.35, 2.82, 20.26], [4.36, 2.92, 17.88], [4.36, 0.64, 18.28]], "relaxed_positions_A": [[2.91, 0.74, 6.53], [1.45, 2.22, 6.94], [1.45, 0.74, 7.97], [8.72, 2.22, 8.58], [1.45, 0.74, 10.07], [0.0, 2.22, 10.63], [-0.0, 0.74, 11.64], [1.46, 2.22, 12.21], [2.93, 0.74, 13.69], [1.45, 2.21, 14.27], [1.47, 0.74, 15.34], [0.0, 2.23, 15.79], [2.91, 3.7, 6.53], [1.45, 5.18, 6.94], [1.45, 3.7, 7.97], [8.72, 5.18, 8.58], [1.45, 3.7, 10.07], [0.0, 5.18, 10.63], [-0.0, 3.7, 11.63], [1.46, 5.18, 12.22], [2.93, 3.7, 13.72], [1.42, 5.18, 14.3], [1.43, 3.7, 15.28], [8.72, 5.18, 15.93], [2.91, 6.66, 6.53], [1.45, 8.14, 6.94], [1.45, 6.66, 7.97], [8.72, 8.14, 8.58], [1.45, 6.66, 10.07], [0.0, 8.14, 10.63], [-0.0, 6.66, 11.63], [1.46, 8.14, 12.21], [2.93, 6.66, 13.72], [1.45, 8.15, 14.27], [1.43, 6.65, 15.28], [8.72, 8.13, 15.78], [5.82, 0.74, 6.53], [4.36, 2.22, 6.94], [4.36, 0.74, 7.97], [2.91, 2.22, 8.58], [4.36, 0.74, 10.07], [2.91, 2.22, 10.63], [2.92, 0.74, 11.63], [4.36, 2.23, 12.22], [5.79, 0.74, 13.69], [4.36, 2.24, 14.32], [4.36, 0.74, 15.34], [2.86, 2.19, 15.77], [5.82, 3.7, 6.53], [4.36, 5.18, 6.94], [4.36, 3.7, 7.97], [2.91, 5.18, 8.58], [4.36, 3.7, 10.07], [2.91, 5.18, 10.63], [2.91, 3.7, 11.64], [4.36, 5.18, 12.24], [5.8, 3.7, 13.72], [4.36, 5.18, 14.38], [4.36, 3.68, 15.45], [2.83, 5.18, 15.82], [5.82, 6.66, 6.53], [4.36, 8.14, 6.94], [4.36, 6.66, 7.97], [2.91, 8.14, 8.58], [4.36, 6.66, 10.07], [2.91, 8.14, 10.63], [2.91, 6.65, 11.64], [4.36, 8.13, 12.22], [5.79, 6.66, 13.72], [4.36, 8.12, 14.32], [4.36, 6.67, 15.46], [2.86, 8.16, 15.78], [0.0, 0.74, 6.53], [7.27, 2.22, 6.94], [7.27, 0.74, 7.97], [5.81, 2.22, 8.58], [7.27, 0.74, 10.07], [5.82, 2.22, 10.63], [5.81, 0.74, 11.63], [7.26, 2.22, 12.21], [-0.0, 0.74, 13.71], [7.27, 2.21, 14.28], [7.25, 0.74, 15.34], [5.86, 2.2, 15.78], [0.0, 3.7, 6.53], [7.27, 5.18, 6.94], [7.27, 3.7, 7.97], [5.81, 5.18, 8.58], [7.27, 3.7, 10.07], [5.82, 5.18, 10.63], [5.81, 3.7, 11.64], [7.26, 5.18, 12.22], [-0.0, 3.7, 13.69], [7.3, 5.18, 14.31], [7.29, 3.7, 15.29], [5.89, 5.18, 15.82], [0.0, 6.66, 6.53], [7.27, 8.14, 6.94], [7.27, 6.66, 7.97], [5.81, 8.14, 8.58], [7.27, 6.66, 10.07], [5.82, 8.14, 10.63], [5.81, 6.65, 11.64], [7.26, 8.14, 12.21], [8.72, 6.66, 13.69], [7.27, 8.15, 14.27], [7.29, 6.66, 15.28], [5.86, 8.16, 15.78], [2.16, 7.38, 29.08], [2.16, 0.73, 29.36], [2.16, 0.73, 27.16], [2.16, 7.39, 26.97], [2.15, 7.38, 24.8], [2.15, 0.72, 24.8], [2.06, 0.58, 22.58], [2.25, 7.22, 22.69], [2.17, 7.51, 20.53], [2.18, 0.79, 20.3], [2.19, 0.74, 17.9], [2.17, 7.4, 18.35], [6.52, 7.38, 29.08], [6.53, 0.73, 29.36], [6.52, 0.73, 27.16], [6.52, 7.39, 26.97], [6.52, 7.38, 24.8], [6.52, 0.72, 24.8], [6.44, 0.59, 22.57], [6.61, 7.23, 22.7], [6.46, 7.5, 20.55], [6.54, 0.8, 20.3], [6.48, 0.73, 17.93], [6.52, 7.39, 18.36], [8.71, 5.16, 29.08], [8.71, 7.38, 29.36], [8.7, 7.39, 27.16], [8.7, 5.17, 26.97], [8.7, 5.16, 24.8], [8.7, 7.38, 24.8], [0.07, 7.51, 22.6], [0.08, 5.29, 22.54], [8.7, 5.1, 20.31], [8.69, 7.3, 20.42], [-0.01, 7.34, 18.32], [-0.01, 5.19, 17.96], [2.16, 2.94, 29.08], [2.16, 5.16, 29.36], [2.16, 5.17, 27.16], [2.16, 2.95, 26.97], [2.15, 2.94, 24.8], [2.15, 5.16, 24.8], [2.26, 5.0, 22.65], [2.03, 2.77, 22.7], [2.23, 2.98, 20.54], [2.18, 5.22, 20.45], [2.06, 5.14, 18.31], [2.19, 2.97, 18.35], [4.34, 5.16, 29.08], [4.34, 7.38, 29.36], [4.34, 7.39, 27.16], [4.34, 5.17, 26.97], [4.34, 5.16, 24.8], [4.34, 7.38, 24.8], [4.42, 7.52, 22.58], [4.46, 5.31, 22.68], [4.34, 5.08, 20.5], [4.33, 7.34, 20.32], [4.35, 7.37, 17.85], [4.35, 5.15, 18.43], [6.52, 2.94, 29.08], [6.53, 5.16, 29.36], [6.52, 5.17, 27.16], [6.52, 2.95, 26.97], [6.52, 2.94, 24.8], [6.52, 5.16, 24.8], [6.65, 5.0, 22.66], [6.37, 2.79, 22.71], [6.53, 3.02, 20.53], [6.5, 5.25, 20.46], [6.65, 5.15, 18.32], [6.53, 2.97, 18.36], [8.71, 0.72, 29.08], [8.71, 2.95, 29.36], [8.7, 2.95, 27.16], [8.7, 0.73, 26.97], [8.7, 0.72, 24.8], [8.7, 2.94, 24.8], [-0.17, 3.1, 22.66], [-0.11, 0.87, 22.69], [8.74, 0.63, 20.51], [8.73, 2.86, 20.47], [-0.02, 3.07, 18.34], [-0.0, 0.72, 18.42], [4.34, 0.72, 29.08], [4.34, 2.95, 29.36], [4.34, 2.95, 27.16], [4.34, 0.73, 26.97], [4.34, 0.72, 24.8], [4.34, 2.94, 24.8], [4.2, 3.1, 22.58], [4.25, 0.87, 22.69], [4.37, 0.66, 20.53], [4.36, 2.9, 20.32], [4.34, 2.98, 17.84], [4.35, 0.72, 18.34]], "largest_force_eV_per_A": 0.081}, "run_times": ["structure search with the learned potential PET-MAD and D3 (204 atoms): 242 s on 16 vCPUs (Intel Xeon).", "r²SCAN+rVV10 relaxation of a slab in our DFT code, 4 runs (96 to 204 atoms): 63 to 1,043 s each on 16 vCPUs (AMD EPYC, Intel Xeon).", "r²SCAN+rVV10 single point of a slab in our DFT code, 3 runs (96 to 204 atoms): 46 to 359 s each on 16 vCPUs (AMD EPYC)."]}